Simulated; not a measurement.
{"formula": "YZr", "space_group": "Pbcm", "property": "Bader charges", "method": {"name": "r²SCAN, with Bader's analysis of the density", "program": "our DFT code", "known_error": "In our tests on over 100 crystals, our DFT code's and VASP's mean charges of an element differed by 0.01 e in the median, and by about 0.3 e at most, in perchlorates, where our DFT code's match a calculation with all the electrons."}, "notes": ["A Bader charge is not an oxidation state: in a salt it's usually smaller, and in an alloy it also counts how the atoms share the space.", "Our own script averages the atoms' charges, and gives any maximum of the density on a bond between two like atoms of a non-metal or metalloid to those atoms.", "Electrons between the atoms, as in an electride, count as an atom's unless the density has a maximum there."], "caution": "The crystal's structure or ground state is in some doubt; see the notes after the results.", "values": {"mean_charges_e": {"Y": 0.84, "Zr": -0.84}, "mean_basin_volumes_Å3": {"Y": 24.7, "Zr": 32.3}}, "structure": {"cell": {"a": 7.722, "b": 5.608, "c": 5.26}, "sites": [["Y", "4d", 0.1574, 0.0279, 0.25], ["Zr", "4d", 0.4129, 0.5771, 0.25]], "relaxed_in": "r²SCAN", "starting_structure": "a calculated one from the Open Quantum Materials Database"}, "ground_state": {"method": "r²SCAN", "program": "our DFT code", "energy_above_hull_meV_per_atom": 64, "magnetic_order": "ferromagnetic"}, "notes_on_the_results": {"notes": ["The remaining notes are on the crystal's structure and ground state.", "Learned potentials relaxed some other structures of this formula and put them higher, and DFT didn't calculate them, so one may still be lower.", "DFT often gives a metal weak moments that the real one lacks, so this one's may not be real."]}, "run_times": {"this_property": ["Our DFT code, r²SCAN single point with Bader charges (8 atoms, 392 k-points, spin-polarised): 35 s on 16 vCPUs (AMD EPYC)."]}}